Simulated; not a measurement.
{"formula": "La(SeO3)F", "space_group": "P2_1/c", "property": "refractive index and optical absorption", "method": {"name": "r²SCAN by independent particles, moved to HSE06's gap, without excitons, local fields, phonons or spin–orbit coupling", "program": "dft", "known_error": "In our tests on 54 crystals with direct gaps over 1.2 eV, it missed the refractive index measured below the gap by 3% on average, while Abbe numbers were about a quarter too high, and absorption near the edge was often only half the measured."}, "notes": ["r²SCAN misplaces the f levels of La, so the transitions from or to them are unreliable.", "Coordinates of k are in the reciprocal axes of the conventional cell.", "The remaining notes are on the crystal's structure and ground state.", "The gap in r²SCAN is typically 20 to 30% too narrow, by our tests."], "caution": "The crystal's structure or ground state is in some doubt; see the notes after the results.", "structure": {"cell": {"a": 18.162, "b": 7.155, "c": 8.483, "beta": 96.87}, "sites": [["La", "4e", 0.046, 0.1736, 0.2004], ["La", "4e", 0.1535, 0.6689, 0.1188], ["La", "4e", 0.4506, 0.6804, 0.1865], ["Se", "4e", 0.196, 0.1744, 0.9765], ["Se", "4e", 0.3024, 0.5962, 0.9082], ["Se", "4e", 0.4004, 0.1792, 0.0212], ["O", "4e", 0.1358, 0.141, 0.4736], ["O", "4e", 0.1532, 0.0184, 0.0892], ["O", "4e", 0.1691, 0.1106, 0.7879], ["O", "4e", 0.2298, 0.7466, 0.8769], ["O", "4e", 0.3026, 0.5696, 0.1068], ["O", "4e", 0.3791, 0.735, 0.9124], ["O", "4e", 0.4225, 0.034, 0.1789], ["O", "4e", 0.4401, 0.0879, 0.8688], ["O", "4e", 0.4665, 0.1493, 0.5649], ["F", "4e", 0.0028, 0.648, 0.5818], ["F", "4e", 0.0361, 0.5051, 0.1506], ["F", "4e", 0.0848, 0.7101, 0.8465]], "relaxed_in": "r²SCAN", "starting_structure": "a calculated one from the Materials Project"}, "values": {"refractive_index_at_long_wavelengths": 1.83, "electronic_permittivity": 3.36, "refractive_index_at_589_nm": 1.86, "refractive_index_at_589_nm_by_polarisation": {"at 18° from a": 1.82, "along b": 1.86, "at 11° from c": 1.89}, "birefringence_at_long_wavelengths": 0.066, "birefringence_at_589_nm": 0.07, "abbe_number": 42, "onset_of_direct_absorption_at_1_per_μm_eV": 5.46, "onset_above_band_gap_eV": 0.07, "onset_of_direct_absorption_at_10_per_μm_eV": 5.87, "direct_absorption_at_589_nm_per_μm": 0, "efficiency_of_an_ideal_solar_cell_0.5_μm_thick_by_direct_absorption_percent": 0.0}, "ground_state": {"method": "r²SCAN", "program": "dft", "energy_above_hull_meV_per_atom": 4, "magnetic_order": "none"}, "notes_on_the_results": {"notes": ["Every transition is moved up by 1.07 eV, which makes the least direct gap 5.46 eV, as in HSE06. The band gap in HSE06 is 5.39 eV, and without phonons nothing is absorbed between the two.", "The transition across r²SCAN's least direct gap, at a point near k = (0.17, 0.37, 0), is weak: its Kane energy 2|p|²/m is 0.13 eV, as a mean over polarisations. That is summed over the 2 transitions within about 0.03 eV of the lowest. The first transition at that point whose mean Kane energy is 1 eV or more lies 1.01 eV higher.", "Some polarisation reaches 1 per μm at 5.46 eV, and at 5.85 eV all of them do, a spread of 0.39 eV. The first polarisation lies along b and the last perpendicular to the bc plane, 90° apart. In between, the strongest absorption falls back to 1.4 per μm, at 5.70 eV.", "Up to 12 eV, the mean ε₂, smoothed by 0.1 eV, has peaks of 3.1 at 7.2 eV and 4.3 at 11.1 eV.", "The onsets share the error of HSE06's gap. In our tests on crystals other than halides to which it gave 4 to 6 eV, HSE06 missed 14 measured band gaps by 0.4 eV on average, nearly always too narrow, and 28 edges of absorption by as much, either way.", "The remaining notes are on the crystal's structure and ground state.", "Learned potentials relaxed some other structures of this formula and put them higher, and DFT didn't calculate them, so one may still be lower."]}, "run_times": {"this_property": ["HSE06 single point with band energies (72 atoms, 4 k-points, bands at 7 k-points): 72 s on 32 vCPUs (AMD EPYC).", "r²SCAN single point with independent-particle optics (72 atoms, 18 k-points, 682 bands, k·p interpolation between the k-points): 3.1 min on 16 vCPUs (AMD EPYC).", "r²SCAN single point with independent-particle optics (72 atoms, 18 k-points, 1 k-point for the optics, 271 empty bands): 83 s on 16 vCPUs (AMD EPYC).", "Together these used 1.8 vCPU-hours."]}}